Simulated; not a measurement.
{"formula": "SrIr4P3", "space_group": "P4/mmm", "property": "electric field gradients and quadrupole couplings", "method": {"name": "r²SCAN", "program": "dft", "known_error": "These runs use's own PAW data, which differ from the ground state's."}, "notes": ["The gradients are for atoms at rest. Vzz is the tensor's principal value of largest size. A coupling is the size of eQVzz/h, for the isotope's tabulated quadrupole moment Q (Stone, IAEA, INDC(NDS)-0833, 2021). A site's number counts its element's sites in the structure's order.", "Spin–orbit coupling is left out, which can move the gradients at and beside Ir. In our tests it moved some heavy elements' by next to nothing, and Bi's in Bi₂Se₃ by over half."], "caution": "Some of these results are doubtful; see the notes after them.", "values": {"sites": {"Sr": {"Vzz_1e21_V_per_m2": -4.06, "asymmetry": 0.0, "isotope": "87Sr", "quadrupole_coupling_size_MHz": 30.0, "highest_NQR_line_MHz": 5.0}, "Ir": {"Vzz_1e21_V_per_m2": -7.4, "asymmetry": 0.56, "Vzz_axis": "at right angles to c", "isotope": "191Ir", "quadrupole_coupling_size_MHz": 146, "highest_NQR_line_MHz": 76.7}, "P1": {"Vzz_1e21_V_per_m2": 0.07, "asymmetry": 0.0}, "P2": {"Vzz_1e21_V_per_m2": -3.38, "asymmetry": 0.0}}}, "structure": {"cell": {"a": 3.946, "c": 8.693}, "sites": [["Sr", "1a", 0, 0, 0], ["Ir", "4i", 0, 0.5, 0.3354], ["P", "1b", 0, 0, 0.5], ["P", "2h", 0.5, 0.5, 0.1943]], "relaxed_in": "r²SCAN", "starting_structure": "a calculated one from the Alexandria database"}, "ground_state": {"method": "r²SCAN", "program": "dft", "energy_above_hull_meV_per_atom": 60, "magnetic_order": "none"}, "notes_on_the_results": {"notes": ["By Löwdin's projections in the DFT code, Ir's d orbitals hold 8.09 electrons, and dxy + dx²−y² − (dxz + dyz)/2 − dz² is +0.08, with z along the axis of Vzz. These counts move charge from anions to cations, so they compare only between sites with like neighbours, and to about 0.03 electron. A positive imbalance makes Vzz more positive, but uneven p orbitals, which aren't counted, often outweigh it.", "The gradient at Ir is less sure than the known error says.", "At Sr, P1 and P2, a coarser mesh of k-points may change the gradient by up to a quarter, or by 0.04 × 10²¹ V/m² where it is small."]}, "run_times": {"this_property": ["r²SCAN single point with electric field gradients (8 atoms, 2,904 k-points): 88 s on 4 vCPUs (Intel Xeon).", "r²SCAN single point with electric field gradients on a coarser k-mesh as a check (8 atoms, 1,280 k-points): 19 s on 4 vCPUs (Intel Xeon).", "r²SCAN single point (8 atoms, 648 k-points): 11 s on 4 vCPUs (AMD EPYC).", "Together these used 7.9 vCPU-minutes."]}}